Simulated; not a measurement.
{"formula": "RbSnSbTe3", "space_group": "P2_1/m", "property": "band gap", "method": {"name": "HSE06, without phonons or spin–orbit coupling, but for the values that name the coupling", "program": "dft", "known_error": "In our tests on 150 semiconductors to which it gave 1 to 4 eV, HSE06 missed the measured gap by 0.3 eV on average, and was up to about 1 eV too narrow in ionic ones."}, "notes": ["HSE06's band edges were sought on its k-mesh, at points where the ground state's bands lie at or near their edges, and where its own levels pointed to a narrower gap. So a place that symmetry doesn't fix is usually taken from those bands, and is only rough.", "The change that spin–orbit coupling makes to the gap is from HSE06 made self-consistent with it.", "In our tests on 16 gaps under 4 eV, HSE06 with the coupling was 0.2 eV narrower than measured on average, and it can be 1 eV narrower in an ionic crystal.", "Coordinates of k are in the reciprocal axes of the conventional cell."], "values": {"band_gap_eV": 1.02, "gap_type": "indirect", "valence_top_at": "Γ", "conduction_bottom_at": "near k = (0.02, 0, −0.25)", "least_direct_gap_eV": 1.07, "least_direct_gap_at": "near k = (0.02, 0, −0.17)", "band_gap_with_spin_orbit_eV": 0.82, "least_direct_gap_with_spin_orbit_eV": 0.94}, "structure": {"cell": {"a": 9.381, "b": 4.382, "c": 11.751, "beta": 109.91}, "sites": [["Rb", "2e", 0.2266, 0.25, 0.275], ["Sn", "2e", 0.1282, 0.25, 0.5524], ["Sb", "2e", 0.6337, 0.25, 0.1536], ["Te", "2e", 0.1192, 0.25, 0.7935], ["Te", "2e", 0.6076, 0.25, 0.8968], ["Te", "2e", 0.6501, 0.25, 0.4289]], "relaxed_in": "r²SCAN+rVV10", "starting_structure": "a calculated one from the Alexandria database"}, "ground_state": {"method": "r²SCAN+rVV10", "program": "dft", "energy_above_hull_meV_per_atom": 12, "band_gap_eV": 0.83, "band_gap_with_spin_orbit_eV": 0.65, "magnetic_order": "none"}, "notes_on_the_results": {"notes": ["At their nearest, the two edges' k-points lie 0.14 Å⁻¹ apart."]}, "run_times": {"this_property": ["HSE06 single point with band energies (12 atoms, 48 k-points, bands at 4 k-points): 16 s on 32 vCPUs (AMD EPYC).", "HSE06 single point with band energies (12 atoms, 12 k-points, bands at 3 k-points): 24 s on 16 vCPUs (Intel Xeon).", "HSE06+SOC single point with band energies (12 atoms, 12 k-points, bands at 3 k-points): 39 s on 32 vCPUs (AMD EPYC).", "Together these used 36 vCPU-minutes."]}}